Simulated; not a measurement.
{"formula": "Sr2Ag17", "space_group": "R-3m", "property": "plasma frequency and Fermi velocity", "method": {"name": "r²SCAN", "program": "The DFT code and BoltzTraP2 26.3.1", "known_error": "In our tests on 28 metals, its plasma frequencies missed the measured ones by 13% in the median and were mostly too high, most of all in the magnets Fe and FeSn, at 1.7 and 2.6 times the measured."}, "notes": ["BoltzTraP2 interpolated the bands from 3488 irreducible k-points. The sums over the Fermi surface are at 300 K, without spin–orbit coupling. The plasma frequency is Drude's, unscreened. All electrons are taken to have one mean free path λ, which isn't calculated. Correlations that make electrons heavier are left out."], "values": {"plasma_frequency_eV": 4.88, "rms_fermi_velocity_1e5_m_per_s": 8.15, "resistivity_times_mean_free_path_1e-16_ohm_m2": 17.9, "lowest_plasma_frequency_eV": 4.69, "highest_plasma_frequency_eV": 5.24, "resistivity_times_mean_free_path_along_best_axis_1e-16_ohm_m2": 16.6, "resistivity_times_mean_free_path_along_worst_axis_1e-16_ohm_m2": 18.7}, "structure": {"cell": {"a": 9.654, "c": 14.141}, "sites": [["Sr", "6c", 0, 0, 0.3404], ["Ag", "6c", 0, 0, 0.0982], ["Ag", "9d", 0.5, 0, 0.5], ["Ag", "18f", 0.2977, 0, 0], ["Ag", "18h", 0.1668, 0.8332, 0.4866]], "relaxed_in": "r²SCAN", "starting_structure": "a calculated one from the Alexandria database"}, "ground_state": {"method": "r²SCAN", "program": "dft", "energy_above_hull_meV_per_atom": 6, "magnetic_order": "none"}, "notes_on_the_results": {"notes": ["The plasma frequency is 4.69 eV in the ab plane and 5.24 along c, with a root mean square of 4.88. On their own k-mesh, these sums have 0.28 states per eV and atom at the Fermi level.", "The resistivity times λ is 18.7 × 10⁻¹⁶ Ω m² in the ab plane and 16.6 along c, with a harmonic mean of 17.9."]}, "run_times": {"this_property": ["r²SCAN single point with band energies, 21 runs (19 atoms, 112 k-points): from 22 s (bands at 182 k-points) to 2.1 min (bands at 436 k-points) on 16 vCPUs, summing to 25 min.", "BoltzTraP2, band interpolation and Boltzmann transport, 5 runs (19 atoms, 7 bands): from 6 s (31 irreducible k-points) to 15 s (1,248 irreducible k-points) on 4 vCPUs (Intel Xeon), summing to 42 s.", "BoltzTraP2, band interpolation and Boltzmann transport (19 atoms, 7 bands, 3,488 irreducible k-points): 54 s on 32 vCPUs (AMD EPYC).", "Together these used 7.1 vCPU-hours."]}}